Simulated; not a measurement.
{"formula": "Sr2Zr3O8", "space_group": "C2/m", "property": "point defect", "of": {"defect": "Pr on Sr's site"}, "method": {"name": "HSE06 supercell at one k-point, with the atoms held where r²SCAN left them after a search in PBEsol, and corrected for its size, with the 4f electrons of Pr held in the core, as many as Pr³⁺ has", "program": "VASP 6.6.1, with our DFT code for the band gap and the permittivities, and pydefect 0.10.1 for the correction", "known_error": "This sort of defect wasn't checked systematically, but donors' levels deeper than 0.1 eV were 0.3 eV from measured ones on average, and anion vacancies' 0.5 eV; any level at which the 4f shell of Pr gains or loses an electron is missing, and so is any charge that needs one."}, "notes": ["Charges from +1 to −1 were calculated, in a supercell of 65 atoms whose images lie 10.0 Å apart. There, at one mean-value k-point, away from Γ, VASP relaxed ten defect structures with PBEsol, and then, with r²SCAN, the best at each charge that the defect held. A relaxation stops, often at its first step in the second functional, once it is predicted to gain under 4 meV more in the first or 8 meV in the second, and that gain is counted. One that runs out of steps may have up to 50 meV left. The size correction (after Kumagai and Oba) uses a static permittivity of 9.8 to 19.8 by axis.", "Only the nearest neighbours are listed, so longer bonds may be left out.", "The remaining notes are on the crystal's structure and ground state.", "The gap in r²SCAN is typically 20 to 30% too narrow, by our tests."], "caution": "Some of these results are doubtful; see the notes after them.", "structure": {"cell": {"a": 11.857, "b": 6.581, "c": 5.492, "beta": 110.93}, "sites": [["Sr", "4i", 0.2801, 0, 0.842], ["Zr", "2a", 0, 0, 0], ["Zr", "4h", 0, 0.2631, 0.5], ["O", "4i", 0.0966, 0, 0.4079], ["O", "4i", 0.3972, 0, 0.5465], ["O", "8j", 0.1037, 0.2163, 0.8916]], "relaxed_in": "r²SCAN", "starting_structure": "a guess, made by putting other elements into a structure that a learned potential had relaxed, and scaling its cell"}, "values": {"host_band_gap_eV": 5.5, "stable_charges": [1, 0], "further_charges_may_be_stable": true, "transition_levels": [{"charges": "+1/0", "above_valence_band_eV": null, "below_conduction_band_eV": null}]}, "ground_state": {"method": "r²SCAN", "program": "our DFT code", "energy_above_hull_meV_per_atom": 62, "magnetic_order": "none"}, "notes_on_the_results": {"notes": ["VASP then ran HSE06 on two of the defect's structures and on the perfect cell, with the atoms held. Those are the states that were stable in r²SCAN or might become so, and the hybrid hasn't tested any other charge. The valence-band top is the perfect cell's highest level, moved by r²SCAN's step from its k-point to the true top, and the gap of 5.5 eV is HSE06's by our DFT code.", "As the Fermi level rises through the gap, the defect's charge goes from +1 to 0. (+1/0) isn't settled: at a charge of 0, the study in r²SCAN, with self-interaction taken out, traps its electron, and the hybrid binds it less than that study does, and by under 0.6 eV if at all, on a structure from that study. It isn't known whether the defect can turn negative.", "Counting from the valence-band top, the study from r²SCAN's energies, in the same gap, has (+1/0) at 4.87 eV. That study's energy at a charge of 0 isn't plain r²SCAN's, whose self-interaction tends to spread a carrier. The trapped electron's energy is taken from its orbital, as calculated in the same structure without that carrier.", "At a charge of +1, it has 6 O at 2.38 to 2.52 Å, where Sr had 6 O at 2.47 to 2.62 Å.", "With self-interaction taken out, the study in r²SCAN traps an electron 0.64 eV from the conduction-band bottom, at a charge of 0. Methods can differ by half an eV or more on such a carrier, even on one structure.", "The 4f electrons of Pr are held in the core, so any band edge, level or trapping that they would bring is left out. At a charge of −1 the extra electrons spread widely from each of the search's usual starting structures that settled in PBEsol, whose conduction band lies too low. So four distorted starting structures were relaxed again at a k-point where that band lies 0.19 eV higher. None gave a settled structure with those electrons localised in the gap. A DX centre isn't ruled out.", "These further numbers aren't settled. A state at a charge of 0 isn't counted, since a carrier is bound less than in r²SCAN with its self-interaction taken out. If it is counted, then by HSE06's own states, at +1 and 0, (+1/0) lies 0.21 eV below the conduction-band bottom.", "No starting structure put a second electron into the first one's distortion, so a state with two may lie lower than any here, which would deepen its level or add one.", "HSE06 often makes so wide a gap too narrow, by a few tenths of an eV or, in the widest, by over 2 eV, so levels may lie further from one edge or both than is given, and one just inside the true gap may be missed."]}, "run_times": {"this_property": ["Our DFT code, r²SCAN single point (13 atoms, 48 k-points): 6 s on 4 vCPUs (AMD EPYC).", "Our DFT code, HSE06 single point with band energies (13 atoms, 30 k-points, bands at 6 k-points): 82 s on 16 vCPUs (AMD EPYC).", "Our DFT code, r²SCAN single point with band energies (13 atoms, 100 k-points, bands at 4 k-points): 10 s on 4 vCPUs (AMD EPYC).", "Our DFT code, r²SCAN DFPT Γ-point phonons, permittivity and Born charges with their ground state (13 atoms, 48 k-points, further k-points of its own for the field's response): 20 s on 16 vCPUs (AMD EPYC).", "pydefect, finite-size charge corrections, 18 runs: 2 to 4 s each on 4 vCPUs (AMD EPYC), summing to 49 s.", "Its runs, timed or not, include those on the perfect crystal, and the semilocal search for the defect's structures."]}}